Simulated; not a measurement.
{"formula": "Na5Ca2Al(PO4)4", "space_group": "Cc", "property": "refractive index and optical absorption", "method": {"name": "r²SCAN by independent particles, moved to HSE06's gap, without excitons, local fields, phonons or spin–orbit coupling", "program": "dft", "known_error": "In our tests on 54 crystals with direct gaps over 1.2 eV, it missed the refractive index measured below the gap by 3% on average, while Abbe numbers were about a quarter too high, and absorption near the edge was often only half the measured."}, "notes": ["The onsets share the error of HSE06's gap. In our tests on 19 crystals other than halides to which it gave over 6 eV, HSE06 missed the measured gap, mostly an edge of absorption, by 0.65 eV on average, and was usually too narrow.", "The remaining notes are on the crystal's structure and ground state.", "The gap in r²SCAN is typically 20 to 30% too narrow, by our tests."], "values": {"refractive_index_at_long_wavelengths": 1.56, "electronic_permittivity": 2.43, "refractive_index_at_589_nm": 1.57, "birefringence_at_long_wavelengths": 0.005, "birefringence_at_589_nm": 0.005, "abbe_number": 77, "onset_of_direct_absorption_at_1_per_μm_eV": 7.69, "onset_above_band_gap_eV": 1.07, "onset_of_direct_absorption_at_10_per_μm_eV": 8.46, "direct_absorption_at_589_nm_per_μm": 0, "efficiency_of_an_ideal_solar_cell_0.5_μm_thick_by_direct_absorption_percent": 0.0}, "structure": {"cell": {"a": 11.008, "b": 13.909, "c": 10.47, "beta": 119.09}, "sites": [["Na", "4a", 0, 0.0066, 0], ["Na", "4a", 0.0186, 0.4842, 0.512], ["Na", "4a", 0.2149, 0.1781, 0.8572], ["Na", "4a", 0.3307, 0.3694, 0.6885], ["Na", "4a", 0.3339, 0.1284, 0.6459], ["Ca", "4a", 0.3322, 0.3903, 0.1585], ["Ca", "4a", 0.3708, 0.1071, 0.2051], ["Al", "4a", 0.112, 0.2405, 0.2961], ["P", "4a", 0.0201, 0.2442, 0.5265], ["P", "4a", 0.0575, 0.2521, 0.999], ["P", "4a", 0.1799, 0.0294, 0.3479], ["P", "4a", 0.1792, 0.4557, 0.3389], ["O", "4a", 0.024, 0.0204, 0.244], ["O", "4a", 0.0234, 0.4761, 0.2424], ["O", "4a", 0.0303, 0.357, 0.9499], ["O", "4a", 0.1766, 0.2423, 0.6303], ["O", "4a", 0.2062, 0.3455, 0.3287], ["O", "4a", 0.2166, 0.236, 0.0893], ["O", "4a", 0.22, 0.1402, 0.3675], ["O", "4a", 0.2199, 0.0109, 0.9993], ["O", "4a", 0.2281, 0.4789, 0.4985], ["O", "4a", 0.2699, 0.0165, 0.7896], ["O", "4a", 0.2674, 0.4951, 0.7821], ["O", "4a", 0.4491, 0.3476, 0.0353], ["O", "4a", 0.4516, 0.166, 0.0485], ["O", "4a", 0.4935, 0.25, 0.8624], ["O", "4a", 0.4966, 0.3172, 0.3704], ["O", "4a", 0.4973, 0.2693, 0.6059]], "relaxed_in": "r²SCAN", "starting_structure": "a measured one from the Crystallography Open Database"}, "ground_state": {"method": "r²SCAN", "program": "dft", "energy_above_hull_meV_per_atom": 3, "magnetic_order": "none"}, "notes_on_the_results": {"notes": ["Every transition is moved up by 1.11 eV, which makes the least direct gap 6.67 eV, as in HSE06. The band gap in HSE06 is 6.62 eV, and without phonons nothing is absorbed between the two. The calculated cell is nearly 2 copies of a smaller one, whose bands it folds together, so the least direct gap here may be an indirect gap of that smaller cell.", "The transition across r²SCAN's least direct gap, at Γ in this cell's folded zone, is forbidden or nearly so: its Kane energy 2|p|²/m is under 0.01 eV. The first transition at that point whose mean Kane energy is 1 eV or more lies 1.42 eV higher.", "Direct absorption that is under 1 per μm, but can still matter in a thick piece, begins at the least direct gap of 6.67 eV.", "Some polarisation reaches 1 per μm at 7.62 eV, and at 7.81 eV all of them do, a spread of 0.19 eV. The first polarisation lies along b and the last nearly perpendicular to the ab plane, 90° apart.", "Up to 14 eV, the mean ε₂, smoothed by 0.1 eV, has a peak of 2.9 at 11.2 eV."]}, "run_times": {"this_property": ["HSE06 single point with band energies (56 atoms, 9 k-points, bands at 5 k-points): 54 s on 16 vCPUs (AMD EPYC).", "r²SCAN single point with independent-particle optics (56 atoms, 32 k-points, 370 bands, k·p interpolation between the k-points): 93 s on 16 vCPUs (AMD EPYC).", "r²SCAN single point with independent-particle optics (56 atoms, 32 k-points, 1 k-point for the optics, 128 empty bands): 72 s on 16 vCPUs (AMD EPYC).", "Together these used 58 vCPU-minutes."]}}